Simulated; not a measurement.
{"formula": "C12H14N2NiO4", "space_group": "C2/c", "property": "surface energy and band edges", "of": {"face": "(1 1 -1)", "terminations": ["H (out of CH), with H (out of O2NH4) at 0.09 Å, half a plane of H at 0.52 Å, H at 0.73 Å, CN (out of CON) at 1.04 Å and CH at 1.23 Å beneath it as cut", "O (out of CON), with Ni at 0.10 Å, half a plane of H at 0.44 Å, O2NH3 (out of O2NH4) at 0.80 Å, C (out of CH) at 1.09 Å and 2 C at 1.24 Å beneath it as cut"]}, "method": {"name": "r²SCAN+rVV10 on a slab", "program": "dft"}, "notes": ["The cut isn't flat, but goes round some atoms.", "The slab's two sides differ, so its energy and stress are their means, and any pair of numbers is in the order of the terminations.", "The slab is bare and stoichiometric. A learned potential (PET-OMat) chose its cut.", "The remaining notes are on the crystal's structure and ground state.", "Without a U, the gap in r²SCAN+rVV10 of a compound with moments on an open d shell can be several times too narrow.", "r²SCAN+rVV10 can choose the wrong magnetic order, or give one to a crystal that really has none."], "caution": "Some of these results are doubtful; see the notes after them.", "structure": {"cell": {"a": 19.021, "b": 6.708, "c": 10.21, "beta": 109.03}, "sites": [["N", "8f", 0.0027, 0.1675, 0.0916], ["H", "8f", 0.0261, 0.2668, 0.0411], ["H", "8f", 0.0312, 0.1112, 0.6878], ["H", "8f", 0.0953, -0.0003, 0.4592], ["H", "8f", 0.1036, 0.2328, 0.5446], ["H", "8f", 0.1071, 0.0523, 0.2074], ["H", "8f", 0.1636, 0.3064, 0.1329], ["H", "8f", 0.2188, 0.381, 0.761], ["Ni", "4e", 0, 0.3505, 0.25], ["C", "8f", 0.0549, 0.0022, 0.6344], ["C", "8f", 0.068, 0.1022, 0.5105], ["C", "8f", 0.1127, 0.4601, 0.8748], ["C", "8f", 0.1836, 0.3521, 0.9397], ["C", "8f", 0.2011, 0.2788, 0.0746], ["C", "8f", 0.2328, 0.3234, 0.8656], ["O", "8f", 0.0554, 0.4219, 0.9078], ["O", "8f", 0.1099, 0.4074, 0.2846]], "relaxed_in": "r²SCAN+rVV10", "starting_structure": "a measured one from the Crystallography Open Database", "slab": {"atoms": 198, "thickness_A": 16.7, "surface_cell": {"a": 10.08, "b": 11.94, "gamma": 66.7}}}, "values": {"mean_surface_energy_J_per_m2": null, "ionisation_energy_eV": null, "electron_affinity_eV": null}, "ground_state": {"method": "r²SCAN+rVV10", "program": "dft", "energy_above_hull_meV_per_atom": 146, "magnetic_order": "antiferromagnetic"}, "notes_on_the_results": {"notes": ["As cut, the slab has an electric field inside, from a polar cut or from charge that passes between its sides, and it wasn't relaxed. Another termination of this face needn't have one. Such a field tilts a slab's levels, and makes its energy depend on its thickness. So its figures are unreliable, and none is given as a value.", "The cut breaks 2.7 N–Ni (2.04 Å) bonds per nm², besides 0.9 H···O (1.93 Å) hydrogen bonds, for the two new faces together."], "on_the_method": {"known_error": "None applies, since it gives no value."}}, "run_times": {"this_property": ["The learned potential PET-OMat, first guess at the structure, which DFT may not use (66 atoms): 26 s on 4 vCPUs (AMD EPYC).", "The learned potential PET-OMat, screening and relaxations of candidate slabs, 5 runs: from 10 s (at most 96 atoms) to 27 min (at most 200 atoms, 12 faces) on 16 vCPUs, summing to 42 min.", "r²SCAN+rVV10 relaxation in a fixed cell, 2 runs (3 k-points, spin-polarised, cell with vacuum, 8 steps): 1.8 min (198 atoms) and 7.2 min (330 atoms) on 16 vCPUs.", "r²SCAN+rVV10 single point, 12 runs (spin-polarised): from 23 s (66 atoms, 24 k-points) to 14 min (198 atoms, 30 k-points, cell with vacuum) on 16 vCPUs, summing to 45 min.", "r²SCAN+rVV10 single point, 2 runs (330 atoms, 24 k-points, spin-polarised, cell with vacuum): 23 to 36 min each on 32 vCPUs (Intel Xeon).", "r²SCAN+rVV10 single point with band energies, 2 runs (spin-polarised): 14 s (66 atoms, 15 k-points, bands at 1 k-point) and 5.9 min (330 atoms, 6 k-points, bands at 10 k-points, cell with vacuum) on 16 vCPUs (AMD EPYC).", "HSE06 single point with band energies (66 atoms, 15 k-points, bands at 4 k-points, spin-polarised): 3.9 min on 16 vCPUs (Intel Xeon).", "HSE06 single point (198 atoms, 2 k-points, spin-polarised, cell with vacuum): 5.6 min on 16 vCPUs (AMD EPYC).", "Together these used 62 vCPU-hours.", "These runs were for 4 cuts of its faces together."]}}